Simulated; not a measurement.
{"fragment": "Ti(N(CH3)2)2Cp", "formula": "TiC9H17N2", "abbreviations": {"Cp": "cyclopentadienyl, C5H5"}, "face": "TiSi(210)", "about": "Part of a network of reactions for the thermal atomic layer deposition of TiSi on itself. The slab was cut from the crystal at rev-vdW-DF2's lattice (a = 6.520, b = 3.632, c = 4.994 Å), and is 8.2 Å thick, with its lowest 56% of atoms held and Si outermost. In rev-vdW-DF2 it had the lowest surface energy of 38 endings of 9 low-index faces that aren't polar, each in its smallest cell, at chemical potentials midway between those of the film's equilibria with its two neighbouring solids. In rev-vdW-DF2's tests of this slab with Cl, CO and an adatom, a finer k-mesh than the energies' moved an energy of adsorption by up to 0.005 eV (0.3%), a wider cell (where the site was the same) by 0.006 eV (0.4%), and more held layers by 0.03 eV (1.6%), where the percentages are of those energies' mean size.", "method": "Plane-wave PAW DFT. rev-vdW-DF2 made the structures and vibrations, from starts that learned potentials proposed, and r²SCAN+rVV10, optB88-vdW and RPBE are single points on those structures. optB88-vdW is close kin to rev-vdW-DF2, so their agreement shows little, and RPBE has no dispersion, so it binds large fragments too weakly. A star marks what is adsorbed. Each fragment is alone in its cell on a clean face, where a film that grows is crowded and rough. Energies are electronic, with no zero-point energy unless they say so. The slab is Ti64Si64, with its lowest 72 atoms held, in a cell of 1.95 nm² by 27.5 Å, with a dipole correction. Its k-mesh is 2×2 shifted for structures and 2×2 shifted for energies, which are extrapolated from a Gaussian smearing of 0.2 eV. Each energy had a search for lower electronic states. rev-vdW-DF2's also tested for a magnet, and the other methods have spin only where it found one. Free molecules and solids were relaxed in rev-vdW-DF2 too, in cells and meshes of their own, and each method has one cutoff for them and the slab. Atoms count as bonded within 1.22 times the sum of their covalent radii plus 0.1 Å, and hollows of different stacking aren't told apart. Wavenumbers are with the slab held still, so by the reduced mass the stretch of a bond to one of its atoms is too low, by up to about half where that atom is much the lighter.", "search": "The learned potential PET-MAD relaxed 112 starts, which were made by docking it at random sites. It then tried 96 changes to the lowest. Another learned potential relaxed 144 more starts. DFT relaxed 4 of the proposed structures.", "known_errors": ["Against 9 binding energies of H, O and small molecules on Ru, Rh and Ir, derived from measurements, the mean absolute error was 0.33 eV (29% of the mean size) in rev-vdW-DF2, 0.49 (43%) in r²SCAN+rVV10, 0.33 (29%) in optB88-vdW and 0.29 (25%) in RPBE. In rev-vdW-DF2, all of them were too strong. RPBE's error is mostly that of NH₃ and two alkanes, which it binds too weakly or not at all. In rev-vdW-DF2, 7 differences between them of over 0.2 eV (0.61 on average) were 25% off, and 100% had the right sign. So rev-vdW-DF2 missed our pass mark (0.2 eV and 25%, with differences under 50% off and 85% right in sign). Trends between faces are barely tested. No measured case had a halogen, a precursor or a large ligand, or was on Mo or a compound.", "In all 26 whole reactions that were checked against tabulated enthalpies (of metal halides, carbonyls and RuO₄), all four methods put the way from the gaseous precursor to the film too far uphill, by a mean 1.6 to 1.9 eV a molecule (47% to 57% of the mean size). Their spread doesn't show this error, and how it's shared among the steps is unknown.", "A random 75 early fragments were searched again, about three times as hard and from another seed. In rev-vdW-DF2 that found a state over 0.1 eV lower (3% of a mean formation energy) in 6 of them, by at most 0.8 eV. The larger ones among them had had about 50 to 65 starts on PET-MAD, where later ones have 112."], "formation_energy_eV": {"reaction": "Ti(solid) + 9 CH4(g) + 2 NH3(g) → Ti(N(CH3)2)2(Cp)* + 12.5 H2(g)", "rev-vdW-DF2": 5.67, "r²SCAN+rVV10": 6.64, "optB88-vdW": 5.41, "RPBE": 9.69, "range": "4.28 eV, 62% of their mean size (1.23 eV without RPBE)", "signs": "agree"}, "in_rev-vdW-DF2": {"bonded": "Ti to 2 Si and 2 Ti; N to 1 Ti (×2)", "bonds_to_the_slab_Å": {"Ti1–Si(s)": [2.66, 2.69], "Ti1–Ti(s)": [3.22, 3.34], "N6–Ti(s)": [2.13], "N15–Ti(s)": [2.18]}, "own_bonds_Å": {"Ti1–N6": 2.21, "C2–N6": 1.46, "N6–C7": 1.48, "Ti1–N15": 2.25, "C11–N15": 1.49, "N15–C16": 1.48, "Ti1–C20": 2.4, "Ti1–C22": 2.39, "C20–C22": 1.41, "Ti1–C24": 2.39, "C22–C24": 1.42, "Ti1–C26": 2.42, "C24–C26": 1.42, "Ti1–C28": 2.42, "C20–C28": 1.42, "C26–C28": 1.41}, "bader_charge_e": -0.08, "bader_charges_e": {"Ti1": 1.55, "C2": 0.26, "N6": -1.15, "C7": 0.29, "C11": 0.28, "N15": -1.14, "C16": 0.3, "C20": -0.14, "C22": -0.12, "C24": -0.15, "C26": -0.15, "C28": -0.12}, "work_function_eV": {"clean": 4.58, "with_it": 3.84}, "d_band_centre_of_the_bonded_atoms_when_clean_eV": 0.99, "largest_move_of_a_slab_atom_Å": 0.32, "wavenumbers_cm-1": "62 70 76 103 118 126 137 172 183 190 223 232 237 244 254 264 283 294 307 310 327 332 351 417 438 468 505 587 589 789 800 803 829 833 874 885 886 894 986 1008 1011 1023 1047 1055 1061 1066 1072 1093 1107 1112 1136 1174 1182 1252 1367 1368 1374 1375 1393 1400 1407 1412 1420 1424 1431 1435 1439 1444 1444 1458 2829 2868 2879 2887 2892 2898 2929 2933 2939 2999 3001 3052 3099 3137 3145 3158 3165", "poses_and_their_eV_above_it_on_the_structures_mesh": [["Ti to 2 Si and 2 Ti; N to 1 Ti (×2)", 0.0], ["Ti to 2 Si and 2 Ti; N to 1 Ti (×2); H to 1 Ti", 0.22], ["Ti to 1 Si and 2 Ti; N to 1 Ti (×2)", 0.23], ["Ti to 1 Si and 3 Ti; N to 1 Ti (×2)", 0.41]], "structure_Å": "Ti1 0.00 0.00 1.84; C2 0.90 2.46 2.39; H3 1.03 2.13 3.44; H4 1.68 1.97 1.76; H5 1.13 3.54 2.35; N6 -0.43 2.16 1.88; C7 -1.40 2.94 2.69; H8 -1.32 2.71 3.76; H9 -1.19 4.02 2.57; H10 -2.43 2.75 2.36; C11 2.32 -2.16 2.47; H12 1.65 -2.86 1.95; H13 3.36 -2.47 2.27; H14 2.17 -2.27 3.56; N15 2.11 -0.75 2.03; C16 3.02 0.03 2.91; H17 3.12 1.07 2.59; H18 4.03 -0.41 2.89; H19 2.66 0.01 3.96; C20 -0.88 0.14 4.07; H21 -0.65 1.00 4.70; C22 -0.12 -1.04 3.99; H23 0.78 -1.25 4.56; C24 -0.76 -1.91 3.06; H25 -0.44 -2.91 2.79; C26 -1.93 -1.25 2.59; H27 -2.67 -1.66 1.90; C28 -2.00 0.01 3.21; H29 -2.78 0.75 3.03; Si(s) 0.22 0.41 -0.81; Ti(s) -1.01 2.48 -0.15; Ti(s) 2.40 -0.88 -0.12; Si(s) -0.07 -1.86 -0.06"}, "run_times": ["a search for a fragment's poses with the learned potential PET-MAD (157 atoms): 1,186 s on 16 vCPUs (AMD EPYC).", "relaxations with a learned potential, and not DFT (157 atoms): 39 s on one shared H100.", "rev-vdW-DF2 relaxation of a slab, 5 runs (128 to 157 atoms): 98 to 1,272 s each on 16 vCPUs (AMD EPYC, Intel Xeon).", "rev-vdW-DF2 single point on a slab, with a search for lower electronic states, 3 runs (128 to 157 atoms): 168 to 749 s each on 16 vCPUs (AMD EPYC, Intel Xeon).", "r²SCAN+rVV10 single point on a slab, with a search for lower electronic states, 2 runs (128 to 157 atoms): 209 to 363 s each on 16 vCPUs (AMD EPYC, Intel Xeon).", "optB88-vdW single point on a slab, with a search for lower electronic states, 2 runs (128 to 157 atoms): 131 to 154 s each on 16 vCPUs (Intel Xeon).", "RPBE single point on a slab, with a search for lower electronic states, 2 runs (128 to 157 atoms): 49 to 53 s each on 16 vCPUs (AMD EPYC).", "rev-vdW-DF2 force constants of an adsorbate by finite differences in the DFT code, 5 runs (157 atoms): 1,206 to 6,301 s each on 16 vCPUs (AMD EPYC, Intel Xeon)."]}